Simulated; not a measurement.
{"formula": "CoNiB", "space_group": "Fdd2", "property": "magnetic ground state among collinear orders", "method": {"name": "r²SCAN", "program": "dft", "known_error": "On metals of V to Ni other than oxides and halides in our tests, it told rightly whether a magnet has a net moment or is an antiferromagnet in 82 of 96, made strong magnets' net moments 14% too large on average, and gave moments to 13 of 22 that have no magnetic order. Its competing phases and elements may have used any of our builds. Put on one zero, their energies agreed within 0.13 meV per atom in nine of ten, but about one magnetic run in fifty ended in another state."}, "notes": ["The moments are spins alone, and a site's is that within a sphere whose radius is about 0.4 of its atom's shortest bond.", "Moments that are too large can reverse the polarisation's sign, as they do in iron.", "r²SCAN puts the magnetic metals Cr, Fe and Co too low in energy beside many of their compounds, so one that has been made can seem unstable, most of all where that element is among its competing phases.", "In our tests r²SCAN made most magnetic metals' net moments too large, a few by over half. A weak moment can be several times too large, and even a large one may not be real."], "caution": "Some of these results are doubtful; see the notes after them.", "values": {"magnetic_order": "ferromagnetic", "kind_of_order_is_decided_in_this_method": true, "net_moment_μB_per_formula_unit": 0.46, "magnetisation_T": 0.19, "site_moments_μB": {"Co": 0.36, "Ni": 0.18, "B": -0.03}, "spin_polarisation_at_fermi_level_percent": -24, "list_of_orders": [{"order": "parallel spins", "energy_meV_per_magnetic_atom": 0}, {"order": "no moments", "energy_meV_per_magnetic_atom": 6.9}]}, "structure": {"cell": {"a": 7.856, "b": 9.261, "c": 6.068}, "sites": [["Co", "16b", 0.0235, 0.1296, 0], ["Ni", "16b", 0.0733, 0.119, 0.5759], ["B", "16b", 0.0502, 0.2281, 0.2786]], "relaxed_in": "r²SCAN", "starting_structure": "a calculated one from the Alexandria database"}, "ground_state": {"method": "r²SCAN", "program": "dft", "energy_above_hull_meV_per_atom": 119}, "notes_on_the_results": {"notes": ["By their coarse meshes of k-points, the list's energies can be several meV off.", "The polarisation is averaged over about 0.1 eV, and is negative since it favours the minority spin.", "Another structure of this formula, one from Alexandria in space group Fmmm, lies 99 meV per atom below the crystal.", "DFT often gives a metal weak moments that the real one lacks, so this one's may not be real.", "This is the lowest state found from 45 collinear starts. The list's distances and energies, per Co, are from rougher runs with fewer k-points, on the structure relaxed from parallel spins. With the two compared states relaxed and with the full k-points, the best other state lies 6.3 meV per Co higher."]}}